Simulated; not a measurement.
{"material": "LaGa₂ on ZnSe(001)", "family": "metallic compounds on III–V and II–VI semiconductors", "design": {"semiconductor": "ZnSe", "face": "(001)", "contact": "LaGa2"}, "name": "LaGa₂ on ZnSe(001)", "semiconductor": "ZnSe", "semiconductor_face": "(001)", "contact": "LaGa2", "contact_structure": "relaxed from COD 8101139", "contact_space_group": "P6/mmm", "spin": "none, so any magnetic order is left out", "terminating_element": null, "segregated_element": null, "method": "Periodic cells of alternating semiconductor and contact, each with two interfaces and its own orientation of the contact, which takes the strain. The learned potential PET-MAD chose each cell's endings and arrangement. Our DFT code then relaxed all but the semiconductor's middle in r²SCAN (PAW, 480 eV). A barrier joins r²SCAN's Fermi level to the bulk's HSE06 band edges through the electrostatic potential in that middle, with spin–orbit coupling in the valence edge. It and the interface energy are means of the cell's two interfaces. The interface energy is against the bulk semiconductor and the strained contact, whose strain energy is the learned potential's, at the chemical potentials given, which are in the middle of any range that is left free, and against the pure element for any added atoms. That with no reservoir has each cell at the potentials that favour it least, of those that the two crystals allow. A relaxation has settled once its forces are under 0.12 eV/Å and the next step promises under 0.03 eV, or once they are under 0.35 eV/Å and two steps have gained under 0.03 eV.", "check_against_measurements": {"summary": "This method failed its comparison with measurements on such contacts. Against 47 published barriers of cleanly laid contacts on III–V crystals, nearly all pure metals and two on an antimony-covered face, it was 0.30 eV off (root mean square), and 0.19 eV too low on average. The difference between two contacts on one crystal was 0.22 eV off, which is worse than the 0.17 eV of predicting none, though the difference between two semiconductors under one metal did beat that. These compounds, the ordered alloys and interface energies are unchecked. So these values are this method's, and aren't known to be a real contact's.", "properties": {}}, "notes": ["every interface is clean and at 0 K; the search lets the outer 3 to 4 Å of each crystal mix, which for a reactive metal can take up most or all of the contact, as that may be only 11 Å thick", "the search is short and can miss the lowest arrangement, and the barriers have no image lowering or band bending", "the k-mesh is shifted to leave out the zone's centre, so states at a band's very edge aren't sampled; a negative barrier means that the Fermi level lies in the band, and its size is rough", "VASP supplied the band edges' small steps from the k-mesh to the true extrema, and the spin–orbit shift", "the comparison with measurements above has no II–VI crystal; in a separate one, electron barriers on ZnS, ZnTe and CdTe were nearly 0.4 eV too low"], "caution": "Some of these results are doubtful; see the notes after them.", "electron_barrier_eV": 0.64, "hole_barrier_eV": 1.65, "hse06_band_gap_eV": 2.29, "interface_energy_J_per_m2": -0.83, "interface_energy_with_no_reservoir_J_per_m2": 0.43, "values_are": "means over the cells", "cells_without_a_result": 0, "barrier_standard_error_eV": 0.14, "barrier_standard_error_is": "from the 0.14 eV by which such a contact's cells usually scatter", "chemical_potentials_against_the_elements_eV": {"Zn": -0.85, "Se": -0.85, "La": -1.23, "Ga": -0.62}, "cells": [{"contact_face": "(10-10)", "contact_strains_percent": [4.3, -0.2], "area_angstrom2": 80.3, "formula": "Ga24La16Se49Zn40", "electron_barrier_eV": 0.64, "hole_barrier_eV": 1.65, "interface_energy_J_per_m2": -0.83, "rough_electron_barriers_at_the_semiconductors_upper_and_lower_faces_from_the_field_in_its_middle_eV": [0.58, 0.71], "k_mesh": [4, 4, 1], "largest_force_eV_per_angstrom": 0.084, "relaxation_settled": true, "thickest_mixed_layer_angstrom": 2.4, "contact_atoms": 40, "contact_atoms_over_3.6_angstrom_from_the_semiconductors": 18, "structure_from_the_learned_potential": {"lattice_angstrom": [[4.007, 8.015, 0.0], [-8.015, 4.007, 0.0], [-3.866, -2.806, 38.785]], "species": ["Ga", "Ga", "Ga", "Ga", "Se", "Se", "Ga", "Ga", "Ga", "Ga", "La", "La", "La", "La", "Se", "Se", "Se", "Se", "Se", "Zn", "Zn", "Zn", "Zn", "Zn", "Se", "Se", "Se", "Se", "Se", "Zn", "Zn", "Zn", "Zn", "Zn", "Se", "Se", "Se", "Se", "Se", "Zn", "Zn", "Zn", "Zn", "Zn", "Se", "Se", "Se", "Se", "Se", "Zn", "Zn", "Zn", "Zn", "Zn", "Se", "Se", "Se", "Se", "Se", "Zn", "Zn", "Zn", "Zn", "Zn", "Se", "Se", "Se", "Se", "Se", "Zn", "Zn", "Zn", "Zn", "Zn", "Se", "Se", "Se", "Se", "Se", "Zn", "Zn", "Zn", "Zn", "Zn", "Se", "Se", "Se", "Se", "Se", "Zn", "Zn", "Zn", "Zn", "Zn", "Se", "Se", "Se", "Se", "Se", "La", "La", "La", "La", "Se", "Se", "Ga", "Ga", "Ga", "Ga", "Ga", "Ga", "Ga", "Ga", "La", "La", "La", "La", "Ga", "Ga", "Ga", "Ga", "Ga", "Ga", "Ga", "Ga", "La", "La", "La", "La"], "cartesian_positions_angstrom": [[-6.727, 4.883, -16.162], [-4.693, 8.873, -16.164], [-1.378, 7.149, -16.139], [-3.412, 3.166, -16.121], [-1.138, 1.916, -15.302], [1.044, 6.103, -15.314], [-3.278, 10.671, -14.979], [-0.862, 9.401, -14.981], [-2.807, 5.349, -14.92], [-5.305, 6.69, -14.932], [-0.056, 4.018, -13.481], [-3.018, 7.982, -13.302], [-5.107, 4.067, -13.278], [2.017, 7.987, -12.914], [-0.0, 1.852, -11.456], [0.01, 6.157, -11.434], [-3.902, 1.977, -11.437], [-4.096, 10.059, -11.395], [-4.019, 6.02, -11.262], [-1.984, 10.018, -9.982], [-2.005, 6.02, -9.896], [-6.022, 6.005, -9.889], [-1.996, 2.049, -9.885], [1.994, 5.967, -9.862], [-1.994, 8.042, -8.529], [-6.01, 3.98, -8.527], [-1.965, 4.028, -8.492], [1.968, 3.984, -8.481], [2.005, 8.021, -8.511], [-4.002, 8.014, -7.099], [-4.003, 4.01, -7.1], [0.002, 8.033, -7.089], [-4.003, 12.005, -7.091], [-0.001, 4.009, -7.032], [0.002, 10.029, -5.677], [-4.006, 6.012, -5.686], [-4.009, 10.008, -5.677], [0.001, 1.983, -5.668], [-0.002, 6.032, -5.668], [2.004, 6.011, -4.25], [-2.004, 2.004, -4.25], [-2.004, 6.011, -4.25], [-2.004, 10.018, -4.25], [-6.011, 6.011, -4.25], [2.004, 8.014, -2.834], [-2.004, 4.007, -2.834], [-2.004, 8.014, -2.834], [-6.011, 4.007, -2.834], [-6.011, 8.014, -2.834], [-4.007, 8.014, -1.417], [0.0, 0.0, -1.417], [0.0, 4.007, -1.417], [0.0, 8.014, -1.417], [-4.007, 4.007, -1.417], [-4.007, 10.018, 0.0], [0.0, 2.004, 0.0], [0.0, 6.011, 0.0], [0.0, 10.018, 0.0], [-4.007, 6.011, 0.0], [-2.004, 6.011, 1.417], [-2.004, 10.018, 1.417], [-6.011, 6.011, 1.417], [2.004, 6.011, 1.417], [-2.004, 2.004, 1.417], [-2.004, 8.014, 2.834], [-6.011, 4.007, 2.834], [-6.011, 8.014, 2.834], [2.004, 8.014, 2.834], [-2.004, 4.007, 2.834], [0.0, 4.007, 4.25], [0.0, 8.014, 4.25], [-4.007, 4.007, 4.25], [-4.007, 8.014, 4.25], [0.0, 0.0, 4.25], [0.002, 6.012, 5.678], [-0.002, 10.014, 5.672], [-4.025, 6.016, 5.662], [-3.99, 10.019, 5.682], [-0.007, 2.0, 5.695], [-2.024, 6.028, 7.052], [2.019, 6.002, 7.075], [-6.01, 6.004, 7.095], [-1.985, 10.017, 7.092], [-2.022, 1.999, 7.095], [-2.058, 4.043, 8.473], [-5.995, 8.014, 8.512], [1.988, 7.994, 8.513], [-5.957, 3.993, 8.531], [-2.007, 8.007, 8.529], [-7.977, 4.067, 9.843], [-0.062, 4.038, 9.821], [-0.027, 7.888, 9.927], [-3.99, 7.986, 9.93], [-3.977, 4.077, 9.988], [-0.028, 2.068, 11.25], [-3.867, 1.946, 11.322], [-4.227, 10.081, 11.418], [0.06, 5.884, 11.483], [-3.979, 6.061, 11.496], [2.086, 8.266, 12.867], [-6.066, 7.733, 12.945], [-1.974, 10.284, 13.307], [-2.003, 5.335, 13.706], [-6.853, 5.125, 14.322], [-0.616, 7.844, 14.624], [-1.129, 2.374, 15.055], [-3.376, 8.2, 15.094], [1.389, 6.065, 15.106], [-4.664, 4.121, 15.294], [-0.058, 4.327, 16.301], [2.46, 8.091, 16.381], [-3.719, 6.145, 16.452], [-2.31, 10.365, 16.507], [-2.893, 3.234, 17.696], [-6.854, 5.355, 17.49], [-0.91, 7.227, 17.606], [-4.96, 9.206, 17.628], [-3.776, 6.156, 18.914], [0.062, 4.242, 18.815], [-1.711, 10.089, 18.88], [1.935, 8.301, 18.826], [-4.912, 4.188, 20.097], [-0.945, 2.23, 20.073], [-2.928, 8.23, 20.13], [1.039, 6.259, 20.091], [0.099, 9.223, 21.339], [-3.904, 11.238, 21.026], [-1.891, 5.207, 21.349], [-5.916, 7.215, 21.013]]}, "structure_relaxed_in_r2scan": {"lattice_angstrom": [[4.007, 8.015, 0.0], [-8.015, 4.007, 0.0], [-3.856, -2.804, 38.841]], "species": ["Ga", "Ga", "Ga", "Ga", "Se", "Se", "Ga", "Ga", "Ga", "Ga", "La", "La", "La", "La", "Se", "Se", "Se", "Se", "Se", "Zn", "Zn", "Zn", "Zn", "Zn", "Se", "Se", "Se", "Se", "Se", "Zn", "Zn", "Zn", "Zn", "Zn", "Se", "Se", "Se", "Se", "Se", "Zn", "Zn", "Zn", "Zn", "Zn", "Se", "Se", "Se", "Se", "Se", "Zn", "Zn", "Zn", "Zn", "Zn", "Se", "Se", "Se", "Se", "Se", "Zn", "Zn", "Zn", "Zn", "Zn", "Se", "Se", "Se", "Se", "Se", "Zn", "Zn", "Zn", "Zn", "Zn", "Se", "Se", "Se", "Se", "Se", "Zn", "Zn", "Zn", "Zn", "Zn", "Se", "Se", "Se", "Se", "Se", "Zn", "Zn", "Zn", "Zn", "Zn", "Se", "Se", "Se", "Se", "Se", "La", "La", "La", "La", "Se", "Se", "Ga", "Ga", "Ga", "Ga", "Ga", "Ga", "Ga", "Ga", "La", "La", "La", "La", "Ga", "Ga", "Ga", "Ga", "Ga", "Ga", "Ga", "Ga", "La", "La", "La", "La"], "cartesian_positions_angstrom": [[-6.823, 4.898, -16.194], [-4.789, 8.917, -16.216], [-1.325, 7.14, -16.179], [-3.358, 3.127, -16.16], [-1.162, 1.901, -15.263], [1.012, 6.103, -15.282], [-3.344, 10.688, -14.98], [-0.847, 9.394, -14.971], [-2.798, 5.347, -14.967], [-5.368, 6.7, -14.98], [-0.098, 4.019, -13.438], [-3.08, 7.995, -13.354], [-5.1, 4.06, -13.307], [2.046, 7.959, -12.915], [0.007, 1.85, -11.417], [0.031, 6.148, -11.388], [-3.898, 1.97, -11.412], [-4.074, 10.063, -11.351], [-4.007, 6.013, -11.27], [-1.96, 10.014, -9.982], [-1.994, 6.016, -9.907], [-6.01, 6.009, -9.9], [-1.993, 2.058, -9.886], [2.008, 5.955, -9.852], [-1.992, 8.038, -8.516], [-6.003, 3.982, -8.516], [-1.963, 4.031, -8.475], [1.975, 3.978, -8.46], [2.009, 8.022, -8.495], [-3.994, 8.013, -7.096], [-4.004, 4.011, -7.098], [0.005, 8.033, -7.091], [-3.999, 12.004, -7.094], [0.0, 4.007, -7.024], [0.002, 10.029, -5.668], [-4.005, 6.011, -5.673], [-4.007, 10.01, -5.668], [0.002, 1.982, -5.658], [0.0, 6.032, -5.658], [2.004, 6.011, -4.25], [-2.004, 2.004, -4.25], [-2.004, 6.011, -4.25], [-2.004, 10.018, -4.25], [-6.011, 6.011, -4.25], [2.004, 8.014, -2.834], [-2.004, 4.007, -2.834], [-2.004, 8.014, -2.834], [-6.011, 4.007, -2.834], [-6.011, 8.014, -2.834], [-4.007, 8.014, -1.417], [0.0, 0.0, -1.417], [0.0, 4.007, -1.417], [0.0, 8.014, -1.417], [-4.007, 4.007, -1.417], [-4.007, 10.018, 0.0], [0.0, 2.004, 0.0], [0.0, 6.011, 0.0], [0.0, 10.018, 0.0], [-4.007, 6.011, 0.0], [-2.004, 6.011, 1.417], [-2.004, 10.018, 1.417], [-6.011, 6.011, 1.417], [2.004, 6.011, 1.417], [-2.004, 2.004, 1.417], [-2.004, 8.014, 2.834], [-6.011, 4.007, 2.834], [-6.011, 8.014, 2.834], [2.004, 8.014, 2.834], [-2.004, 4.007, 2.834], [0.0, 4.007, 4.25], [0.0, 8.014, 4.25], [-4.007, 4.007, 4.25], [-4.007, 8.014, 4.25], [0.0, 0.0, 4.25], [0.006, 6.012, 5.668], [0.002, 10.013, 5.663], [-4.023, 6.017, 5.655], [-3.987, 10.016, 5.67], [-0.005, 2.001, 5.685], [-2.019, 6.031, 7.049], [2.023, 5.996, 7.075], [-6.011, 6.01, 7.098], [-1.984, 10.009, 7.09], [-2.019, 1.993, 7.098], [-2.055, 4.043, 8.453], [-5.99, 8.015, 8.505], [1.989, 7.987, 8.497], [-5.956, 3.99, 8.507], [-2.007, 8.004, 8.525], [-7.968, 4.056, 9.843], [-0.065, 4.044, 9.828], [-0.023, 7.904, 9.939], [-3.986, 7.976, 9.951], [-3.977, 4.068, 9.981], [-0.015, 2.06, 11.212], [-3.848, 1.958, 11.303], [-4.202, 10.063, 11.394], [0.057, 5.898, 11.462], [-3.985, 6.037, 11.48], [2.127, 8.266, 12.858], [-6.08, 7.716, 12.974], [-1.955, 10.222, 13.314], [-2.0, 5.459, 13.747], [-6.848, 5.07, 14.247], [-0.473, 7.922, 14.59], [-1.026, 2.344, 15.046], [-3.418, 8.179, 15.098], [1.392, 6.062, 15.103], [-4.721, 4.14, 15.3], [-0.027, 4.322, 16.331], [2.5, 8.065, 16.41], [-3.818, 6.189, 16.481], [-2.314, 10.37, 16.529], [-2.894, 3.245, 17.638], [-6.844, 5.404, 17.513], [-0.918, 7.214, 17.564], [-4.96, 9.183, 17.711], [-3.773, 6.154, 18.929], [0.037, 4.273, 18.837], [-1.671, 10.068, 18.897], [1.848, 8.349, 18.834], [-4.936, 4.209, 20.098], [-0.9, 2.219, 20.064], [-2.918, 8.224, 20.141], [1.065, 6.251, 20.104], [0.102, 9.21, 21.411], [-3.919, 11.238, 21.034], [-1.896, 5.208, 21.38], [-5.917, 7.226, 21.046]]}}], "notes_on_the_results": {"notes": ["in cell 1 the two interfaces together are rich in the semiconductor's anions, as the search could choose among a face's endings and add atoms; a real contact with fewer to draw on could have another barrier", "in its cell the two crystals have mixed, so the interface isn't abrupt: the barrier there is that of the mixed layer found, and not of the contact's own crystal and face, and the interface energy includes the heat of that reaction, as far as this thin cell and short search let it go", "the search could add or remove atoms at the chemical potentials given, as if from a reservoir, and the interface energy includes what that gained; had the two crystals been their only source, with pure elements left over, the same cells would give 0.43 J/m², or less if those elements reacted in turn", "the calculated gap is 0.2 to 0.4 eV narrower than the measured one"]}, "run_times": ["structure search with the learned potential PET-MAD, 2 runs (129 to 155 atoms): 399 to 663 s each on 16 vCPUs (AMD EPYC).", "r²SCAN relaxation in our DFT code (129 atoms): 662 s on 16 vCPUs (Intel Xeon).", "r²SCAN single point in our DFT code (129 atoms): 474 s on 60 vCPUs (Intel Xeon)."]}